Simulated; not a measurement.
{"material": "amorphous La₀.₉Lu₀.₁O₀.₉₁N₀.₃₉ on GaP", "family": "amorphous insulators on silicon, germanium and other cubic channels", "design": {"channel": "GaP", "host": "La", "guest": "Lu", "share": 0.1, "nitrogen": 0.3}, "what": "one periodic stack of amorphous La₀.₉Lu₀.₁O₀.₉₁N₀.₃₉ and GaP(001), with two interfaces", "formula": "Ga48La43Lu5N22O51P40", "method": "A stack is periodic, with two abrupt interfaces on GaP(001), and has no native oxide, interlayer, hydrogen or fixed charge. Both of the channel's faces end in Ga. The insulator has just enough extra anions to take the electrons of the faces' cut bonds. The insulator was melted and quenched between the faces by the learned potential PET-MAD, with every mass set to 25 u, under restraints that keep the channel whole, its back bonds free of anions, the anions apart and the film unpolarised. Then r²SCAN relaxed it for up to about eight steps at one k-point, with the channel's inner planes held, and lined up the two sides by the potentials at their atoms. The insulator's edges are medians over 6 cells of the glass alone, which PET-MAD quenched and r²SCAN relaxed. They are from PBE0 with 1/ε∞ of exact exchange, in one snapshot of PET-MAD's zero-point and 300 K vibrations. The channel's edges are HSE06's at r²SCAN's lattice, with the valence edge raised as spin–orbit coupling raises r²SCAN's. The code is our DFT code, but for the channel's lattice and spin–orbit shift and the glass's ε∞, which are VASP's.", "check_against_measurements": {"summary": "This method failed its check, against internal photoemission from one group on 12 channels and photoemission from seven groups on silicon. Between channels, a change in the insulator's conduction edge over the channel's valence edge was 0.68 eV off (root mean square), where 0.5 was allowed and predicting no change gives 0.70. A change of insulator was 0.69 eV off for electrons, against 0.64, and 0.87 for holes, against 0.92. Without silica, both were about twice as far off as predicting no change. Against internal photoemission, the conduction edges of insulators other than silica lay 0.5 eV too low on silicon, on average, and 0.5 eV too high on germanium. Barriers for holes were 0.7 eV too high on average, and Al₂O₃'s and HfO₂'s on silicon 0.9 to 2.3 eV too high. Nine of the alloy channels weren't compared, SiGe among them. The channel's gap, which the barrier for electrons subtracts, is unchecked, as are the density, the permittivity and the bonds.", "properties": {}}, "caveats": ["The potential feels no long-range field, and it sets where the ions near the interface end up, and so the interface's dipole. Melting eight pairs again in r²SCAN moved their mean barriers by up to 0.7 eV, and the standard errors leave that out.", "A stack has a gap if r²SCAN gives it over 0.3 eV at its one k-point. The others are averaged in, and the mean is unsound if they are the majority.", "By our own rule, a cell is partly crystallised if its cations' strongest Bragg peak is over half a perfect crystal's. Glassy ones have 0.15 to 0.4 of it, and some lie between.", "The hybrid's gaps of these glasses can miss those of real films by about 2 eV either way. Silica's is 9.9 eV against a measured 8.9 (Afanas'ev and Stesmans, 2000)."], "this_stack": {"electron_barrier_ev": 0.03, "hole_barrier_ev": 0.859, "r2scan_gap_at_one_k_point_ev": 1.503}, "mean_of_all_stacks": {"electron_barrier_ev": 0.329, "hole_barrier_ev": 0.557, "percent_with_a_gap": 100.0}, "partly_crystallised": false, "strongest_bragg_peak_of_the_cations": 0.251, "mean_atom_of_the_channel_faces": {"bonds_to_insulator_anions": 1.812, "bonds_to_insulator_cations": 0.062, "bonds_along_the_face": 0.0, "share_with_under_four_bonds": 0.25}, "largest_force_left_ev_angstrom": 0.225, "quench_ps": 13.8, "structure_from_learned_potential": {"lattice_angstrom": [[10.9, 0.0, 0.0], [0.0, 10.9, 0.0], [0.0, 0.0, 34.091]], "sites_fractional": [["Ga", 0.9643, 0.9747, 0.4008], ["Ga", 0.2446, 0.2489, 0.3965], ["Ga", 0.9819, 0.4708, 0.4043], ["Ga", 0.257, 0.7599, 0.3957], ["Ga", 0.5522, 0.0292, 0.4071], ["Ga", 0.7736, 0.2556, 0.403], ["Ga", 0.5855, 0.5062, 0.4125], ["Ga", 0.7769, 0.7348, 0.4005], ["P", 0.1244, 0.3771, 0.3594], ["P", 0.3857, 0.1221, 0.3641], ["P", 0.122, 0.8802, 0.3612], ["P", 0.3876, 0.6194, 0.365], ["P", 0.6365, 0.374, 0.3616], ["P", 0.8774, 0.1222, 0.3591], ["P", 0.6303, 0.8712, 0.3634], ["P", 0.8867, 0.6124, 0.3581], ["Ga", 0.0, 0.2481, 0.3194], ["Ga", 0.2534, 0.0031, 0.3206], ["Ga", 0.0017, 0.7484, 0.3197], ["Ga", 0.2552, 0.5044, 0.3205], ["Ga", 0.5009, 0.2529, 0.3213], ["Ga", 0.7489, 0.9986, 0.3205], ["Ga", 0.5012, 0.7522, 0.3215], ["Ga", 0.7514, 0.5017, 0.3194], ["P", 0.125, 0.125, 0.2798], ["P", 0.375, 0.375, 0.2798], ["P", 0.125, 0.625, 0.2798], ["P", 0.375, 0.875, 0.2798], ["P", 0.625, 0.125, 0.2798], ["P", 0.875, 0.375, 0.2798], ["P", 0.625, 0.625, 0.2798], ["P", 0.875, 0.875, 0.2798], ["Ga", 0.0, 0.0, 0.2398], ["Ga", 0.25, 0.25, 0.2398], ["Ga", 0.0, 0.5, 0.2398], ["Ga", 0.25, 0.75, 0.2398], ["Ga", 0.5, 0.0, 0.2398], ["Ga", 0.75, 0.25, 0.2398], ["Ga", 0.5, 0.5, 0.2398], ["Ga", 0.75, 0.75, 0.2398], ["P", 0.125, 0.375, 0.1998], ["P", 0.375, 0.125, 0.1998], ["P", 0.125, 0.875, 0.1998], ["P", 0.375, 0.625, 0.1998], ["P", 0.625, 0.375, 0.1998], ["P", 0.875, 0.125, 0.1998], ["P", 0.625, 0.875, 0.1998], ["P", 0.875, 0.625, 0.1998], ["Ga", 0.0, 0.25, 0.1599], ["Ga", 0.25, 0.0, 0.1599], ["Ga", 0.0, 0.75, 0.1599], ["Ga", 0.25, 0.5, 0.1599], ["Ga", 0.5, 0.25, 0.1599], ["Ga", 0.75, 0.0, 0.1599], ["Ga", 0.5, 0.75, 0.1599], ["Ga", 0.75, 0.5, 0.1599], ["P", 0.125, 0.125, 0.1199], ["P", 0.375, 0.375, 0.1199], ["P", 0.125, 0.625, 0.1199], ["P", 0.375, 0.875, 0.1199], ["P", 0.625, 0.125, 0.1199], ["P", 0.875, 0.375, 0.1199], ["P", 0.625, 0.625, 0.1199], ["P", 0.875, 0.875, 0.1199], ["Ga", 0.0037, 0.9974, 0.0797], ["Ga", 0.249, 0.2482, 0.0794], ["Ga", 0.9948, 0.5067, 0.0818], ["Ga", 0.2442, 0.7623, 0.0785], ["Ga", 0.4921, 0.0062, 0.0771], ["Ga", 0.7409, 0.2543, 0.0801], ["Ga", 0.5023, 0.5005, 0.0811], ["Ga", 0.7525, 0.7497, 0.0806], ["P", 0.1092, 0.375, 0.0439], ["P", 0.3635, 0.133, 0.0321], ["P", 0.1265, 0.8891, 0.0328], ["P", 0.3809, 0.6376, 0.0414], ["P", 0.6193, 0.3797, 0.0385], ["P", 0.8689, 0.1222, 0.0441], ["P", 0.6264, 0.8719, 0.0402], ["P", 0.8816, 0.632, 0.0397], ["Ga", 0.9718, 0.2497, 0.002], ["Ga", 0.1921, 0.0634, 0.9868], ["Ga", 0.9918, 0.7624, 0.9959], ["Ga", 0.2661, 0.4826, 0.0166], ["Ga", 0.4581, 0.3003, 0.9956], ["Ga", 0.7725, 0.9802, 0.004], ["Ga", 0.5449, 0.7146, 0.001], ["Ga", 0.7672, 0.4954, 0.0023], ["O", 0.0176, 0.9319, 0.8877], ["N", 0.2758, 0.7539, 0.4493], ["La", 0.684, 0.4643, 0.8024], ["O", 0.1137, 0.4012, 0.6129], ["N", 0.6255, 0.1624, 0.6145], ["La", 0.391, 0.6193, 0.6328], ["La", 0.1841, 0.2802, 0.6652], ["O", 0.5039, 0.5456, 0.772], ["N", 0.8486, 0.1408, 0.527], ["O", 0.0526, 0.1873, 0.8227], ["La", 0.2128, 0.1434, 0.7782], ["N", 0.8893, 0.3477, 0.4332], ["O", 0.4293, 0.1091, 0.7813], ["O", 0.4118, 0.6082, 0.903], ["La", 0.4687, 0.2384, 0.4587], ["La", 0.4827, 0.9506, 0.8323], ["La", 0.0959, 0.3975, 0.8303], ["La", 0.9632, 0.2268, 0.5765], ["O", 0.7122, 0.0676, 0.9604], ["O", 0.1378, 0.8723, 0.5297], ["N", 0.0419, 0.5671, 0.4476], ["O", 0.4814, 0.8, 0.9579], ["N", 0.1539, 0.6969, 0.7124], ["O", 0.2715, 0.9855, 0.9421], ["O", 0.195, 0.3183, 0.8896], ["N", 0.2452, 0.2807, 0.4493], ["La", 0.066, 0.5881, 0.6574], ["N", 0.0803, 0.1771, 0.9642], ["La", 0.339, 0.9095, 0.5038], ["N", 0.6583, 0.155, 0.4302], ["Lu", 0.5722, 0.8241, 0.565], ["N", 0.3625, 0.2164, 0.6291], ["La", 0.0311, 0.2316, 0.4777], ["O", 0.9902, 0.0052, 0.6133], ["La", 0.1682, 0.8216, 0.8017], ["O", 0.8383, 0.8737, 0.6887], ["La", 0.3112, 0.8484, 0.7099], ["O", 0.0779, 0.6822, 0.9545], ["O", 0.7073, 0.911, 0.5287], ["La", 0.7748, 0.0111, 0.4708], ["O", 0.8809, 0.5296, 0.6936], ["La", 0.8265, 0.1475, 0.8177], ["O", 0.0011, 0.4904, 0.8845], ["La", 0.4916, 0.04, 0.939], ["La", 0.0469, 0.7879, 0.4685], ["La", 0.2826, 0.7556, 0.9355], ["N", 0.9436, 0.6853, 0.5209], ["Lu", 0.4506, 0.0434, 0.6327], ["N", 0.4275, 0.9631, 0.5725], ["O", 0.9841, 0.1698, 0.6846], ["La", 0.1905, 0.9511, 0.5901], ["O", 0.4458, 0.4467, 0.5931], ["O", 0.6539, 0.6053, 0.9747], ["La", 0.3892, 0.6066, 0.8329], ["La", 0.5156, 0.7601, 0.4482], ["O", 0.2577, 0.9705, 0.657], ["O", 0.4832, 0.4659, 0.4558], ["O", 0.7232, 0.8841, 0.6095], ["La", 0.2518, 0.5141, 0.4541], ["O", 0.9654, 0.7531, 0.8125], ["O", 0.0045, 0.0421, 0.4504], ["O", 0.245, 0.0018, 0.8289], ["Lu", 0.4662, 0.2605, 0.8227], ["La", 0.8583, 0.5238, 0.4831], ["La", 0.735, 0.2708, 0.9339], ["La", 0.5288, 0.3342, 0.6456], ["La", 0.0113, 0.7042, 0.8828], ["O", 0.9231, 0.6927, 0.6147], ["N", 0.6904, 0.964, 0.798], ["N", 0.6878, 0.6242, 0.4351], ["O", 0.4877, 0.2719, 0.5243], ["O", 0.5785, 0.722, 0.8355], ["N", 0.3245, 0.4059, 0.9735], ["La", 0.6095, 0.1082, 0.7454], ["La", 0.5716, 0.7315, 0.7511], ["O", 0.7262, 0.2385, 0.7015], ["N", 0.5293, 0.2547, 0.9474], ["O", 0.8718, 0.8694, 0.975], ["N", 0.4897, 0.9815, 0.4578], ["O", 0.154, 0.9683, 0.7443], ["Lu", 0.9026, 0.3397, 0.7149], ["La", 0.8239, 0.9578, 0.911], ["O", 0.5779, 0.6668, 0.6029], ["O", 0.7593, 0.6569, 0.7731], ["O", 0.2051, 0.6884, 0.609], ["N", 0.8668, 0.8545, 0.4277], ["La", 0.6321, 0.1235, 0.5495], ["N", 0.4793, 0.732, 0.5152], ["La", 0.9706, 0.606, 0.7555], ["O", 0.3575, 0.445, 0.6765], ["La", 0.7494, 0.7178, 0.6497], ["O", 0.8948, 0.4054, 0.7781], ["O", 0.8139, 0.1578, 0.8831], ["O", 0.3845, 0.8006, 0.7808], ["La", 0.157, 0.0891, 0.8863], ["O", 0.279, 0.4951, 0.5235], ["La", 0.6074, 0.7024, 0.9081], ["La", 0.3994, 0.3757, 0.909], ["Lu", 0.7701, 0.7919, 0.8193], ["O", 0.1757, 0.5846, 0.7994], ["O", 0.4737, 0.7123, 0.6918], ["La", 0.0297, 0.9616, 0.6851], ["O", 0.8038, 0.7562, 0.8814], ["N", 0.6533, 0.2559, 0.7983], ["O", 0.1477, 0.1544, 0.556], ["O", 0.5539, 0.005, 0.6861], ["La", 0.0847, 0.4074, 0.9419], ["La", 0.3072, 0.2918, 0.5658], ["La", 0.2839, 0.5055, 0.7391], ["O", 0.2965, 0.3413, 0.8003], ["La", 0.4906, 0.5263, 0.5308], ["O", 0.5934, 0.9188, 0.894], ["La", 0.7577, 0.0618, 0.6561], ["La", 0.891, 0.8593, 0.5641], ["N", 0.8749, 0.3793, 0.9748], ["La", 0.0907, 0.5723, 0.5571], ["O", 0.2289, 0.7497, 0.8686], ["O", 0.4382, 0.1434, 0.8725], ["O", 0.9863, 0.394, 0.5292], ["O", 0.5211, 0.4318, 0.8513], ["N", 0.1088, 0.4003, 0.7177]]}, "structure_after_r2scan": {"lattice_angstrom": [[10.9, 0.0, 0.0], [0.0, 10.9, 0.0], [0.0, 0.0, 34.091]], "sites_fractional": [["Ga", 0.9748, 0.9742, 0.401], ["Ga", 0.256, 0.2561, 0.3911], ["Ga", 0.9875, 0.4649, 0.4049], ["Ga", 0.2625, 0.7627, 0.3976], ["Ga", 0.543, 0.0218, 0.4075], ["Ga", 0.7685, 0.2496, 0.4007], ["Ga", 0.5718, 0.52, 0.4097], ["Ga", 0.7702, 0.7417, 0.4], ["P", 0.1215, 0.3755, 0.3569], ["P", 0.3908, 0.1214, 0.3614], ["P", 0.1265, 0.8781, 0.3606], ["P", 0.3887, 0.6193, 0.3655], ["P", 0.6348, 0.3767, 0.3616], ["P", 0.8796, 0.1182, 0.3584], ["P", 0.6296, 0.8725, 0.3631], ["P", 0.8888, 0.6143, 0.3601], ["Ga", 0.998, 0.2459, 0.3186], ["Ga", 0.2541, 0.0031, 0.3204], ["Ga", 0.0016, 0.7475, 0.3202], ["Ga", 0.2552, 0.5045, 0.3207], ["Ga", 0.5047, 0.2555, 0.3206], ["Ga", 0.7485, 0.9982, 0.3205], ["Ga", 0.5017, 0.7518, 0.3218], ["Ga", 0.754, 0.5027, 0.3203], ["P", 0.125, 0.125, 0.2798], ["P", 0.375, 0.375, 0.2798], ["P", 0.125, 0.625, 0.2798], ["P", 0.375, 0.875, 0.2798], ["P", 0.625, 0.125, 0.2798], ["P", 0.875, 0.375, 0.2798], ["P", 0.625, 0.625, 0.2798], ["P", 0.875, 0.875, 0.2798], ["Ga", 0.0, 0.0, 0.2398], ["Ga", 0.25, 0.25, 0.2398], ["Ga", 0.0, 0.5, 0.2398], ["Ga", 0.25, 0.75, 0.2398], ["Ga", 0.5, 0.0, 0.2398], ["Ga", 0.75, 0.25, 0.2398], ["Ga", 0.5, 0.5, 0.2398], ["Ga", 0.75, 0.75, 0.2398], ["P", 0.125, 0.375, 0.1998], ["P", 0.375, 0.125, 0.1998], ["P", 0.125, 0.875, 0.1998], ["P", 0.375, 0.625, 0.1998], ["P", 0.625, 0.375, 0.1998], ["P", 0.875, 0.125, 0.1998], ["P", 0.625, 0.875, 0.1998], ["P", 0.875, 0.625, 0.1998], ["Ga", 0.0, 0.25, 0.1599], ["Ga", 0.25, 0.0, 0.1599], ["Ga", 0.0, 0.75, 0.1599], ["Ga", 0.25, 0.5, 0.1599], ["Ga", 0.5, 0.25, 0.1599], ["Ga", 0.75, 0.0, 0.1599], ["Ga", 0.5, 0.75, 0.1599], ["Ga", 0.75, 0.5, 0.1599], ["P", 0.125, 0.125, 0.1199], ["P", 0.375, 0.375, 0.1199], ["P", 0.125, 0.625, 0.1199], ["P", 0.375, 0.875, 0.1199], ["P", 0.625, 0.125, 0.1199], ["P", 0.875, 0.375, 0.1199], ["P", 0.625, 0.625, 0.1199], ["P", 0.875, 0.875, 0.1199], ["Ga", 0.0029, 0.9968, 0.0794], ["Ga", 0.2494, 0.2472, 0.0791], ["Ga", 0.9953, 0.5057, 0.0817], ["Ga", 0.2452, 0.7606, 0.0782], ["Ga", 0.4917, 0.0048, 0.0767], ["Ga", 0.7405, 0.2533, 0.0798], ["Ga", 0.5027, 0.4986, 0.081], ["Ga", 0.752, 0.7489, 0.0807], ["P", 0.108, 0.3726, 0.0436], ["P", 0.3598, 0.1287, 0.0315], ["P", 0.1235, 0.8849, 0.0325], ["P", 0.3803, 0.6324, 0.0413], ["P", 0.6158, 0.3758, 0.0375], ["P", 0.8652, 0.1182, 0.0432], ["P", 0.6238, 0.8666, 0.0402], ["P", 0.8779, 0.6284, 0.0397], ["Ga", 0.972, 0.2475, 0.0027], ["Ga", 0.1844, 0.0553, 0.986], ["Ga", 0.988, 0.7558, 0.9955], ["Ga", 0.2663, 0.4777, 0.0156], ["Ga", 0.4539, 0.2937, 0.9945], ["Ga", 0.7706, 0.9706, 0.0035], ["Ga", 0.5409, 0.7106, 0.0002], ["Ga", 0.7639, 0.4922, 0.0014], ["O", 0.9994, 0.9202, 0.883], ["N", 0.2639, 0.7585, 0.4508], ["La", 0.6569, 0.4458, 0.7993], ["O", 0.0871, 0.3583, 0.6085], ["N", 0.5827, 0.1293, 0.612], ["La", 0.3675, 0.5779, 0.6338], ["La", 0.1473, 0.2504, 0.664], ["O", 0.4755, 0.5279, 0.77], ["N", 0.821, 0.0648, 0.5358], ["O", 0.0297, 0.17, 0.8207], ["La", 0.1854, 0.121, 0.775], ["N", 0.8824, 0.345, 0.4298], ["O", 0.4044, 0.0896, 0.7784], ["O", 0.3953, 0.5949, 0.9019], ["La", 0.4755, 0.2378, 0.4571], ["La", 0.4605, 0.9344, 0.831], ["La", 0.0714, 0.3798, 0.8291], ["La", 0.9705, 0.1641, 0.5677], ["O", 0.7, 0.0495, 0.9603], ["O", 0.1136, 0.8493, 0.5243], ["N", 0.0537, 0.5303, 0.4529], ["O", 0.4695, 0.7912, 0.9576], ["N", 0.1169, 0.6707, 0.7086], ["O", 0.2588, 0.9757, 0.9409], ["O", 0.1819, 0.308, 0.887], ["N", 0.2625, 0.2906, 0.4431], ["La", 0.0328, 0.5544, 0.6553], ["N", 0.0739, 0.1716, 0.9636], ["La", 0.2818, 0.9519, 0.4964], ["N", 0.6597, 0.1422, 0.4286], ["Lu", 0.5299, 0.7907, 0.5628], ["N", 0.325, 0.1801, 0.6328], ["La", 0.06, 0.2513, 0.4705], ["O", 0.9898, 0.9657, 0.6075], ["La", 0.1393, 0.8078, 0.803], ["O", 0.808, 0.8513, 0.6839], ["La", 0.2765, 0.8135, 0.7098], ["O", 0.069, 0.6719, 0.9536], ["O", 0.6565, 0.86, 0.5174], ["La", 0.7825, 0.0074, 0.4695], ["O", 0.8419, 0.5069, 0.6896], ["La", 0.8012, 0.1326, 0.8171], ["O", 0.9838, 0.4769, 0.884], ["La", 0.4791, 0.0303, 0.9373], ["La", 0.031, 0.7498, 0.4676], ["La", 0.2692, 0.7452, 0.9343], ["N", 0.9137, 0.649, 0.5195], ["Lu", 0.4122, 0.0078, 0.6314], ["N", 0.3862, 0.9355, 0.5689], ["O", 0.9478, 0.1403, 0.6833], ["La", 0.1741, 0.8526, 0.5888], ["O", 0.4323, 0.4054, 0.5979], ["O", 0.6505, 0.6032, 0.9736], ["La", 0.3657, 0.5923, 0.8312], ["La", 0.5241, 0.7671, 0.4638], ["O", 0.2372, 0.9153, 0.6531], ["O", 0.4981, 0.4571, 0.4565], ["O", 0.6874, 0.8605, 0.6029], ["La", 0.2755, 0.5226, 0.4622], ["O", 0.9395, 0.7317, 0.8114], ["O", 0.0143, 0.0537, 0.4482], ["O", 0.2243, 0.9877, 0.8272], ["Lu", 0.4381, 0.2421, 0.82], ["La", 0.8277, 0.4973, 0.4803], ["La", 0.7333, 0.2529, 0.938], ["La", 0.5005, 0.2902, 0.6515], ["La", 0.9898, 0.6879, 0.8828], ["O", 0.8984, 0.6727, 0.614], ["N", 0.6709, 0.9492, 0.797], ["N", 0.6797, 0.6321, 0.4332], ["O", 0.4826, 0.2492, 0.5245], ["O", 0.5563, 0.7064, 0.8341], ["N", 0.3192, 0.3977, 0.9725], ["La", 0.5868, 0.0851, 0.7441], ["La", 0.5432, 0.7126, 0.7487], ["O", 0.6892, 0.2196, 0.6968], ["N", 0.5248, 0.2463, 0.9462], ["O", 0.8716, 0.8642, 0.974], ["N", 0.4633, 0.9907, 0.4571], ["O", 0.125, 0.9449, 0.7418], ["Lu", 0.8692, 0.3203, 0.7128], ["La", 0.809, 0.9436, 0.9093], ["O", 0.5523, 0.6339, 0.6013], ["O", 0.7313, 0.6423, 0.7704], ["O", 0.1812, 0.6413, 0.6058], ["N", 0.874, 0.8539, 0.4272], ["La", 0.6024, 0.0769, 0.5485], ["N", 0.4479, 0.6744, 0.5185], ["La", 0.9432, 0.5898, 0.753], ["O", 0.3261, 0.4121, 0.6779], ["La", 0.7215, 0.6909, 0.6467], ["O", 0.8648, 0.3871, 0.775], ["O", 0.7947, 0.1442, 0.883], ["O", 0.3557, 0.7772, 0.7814], ["La", 0.1435, 0.078, 0.8843], ["O", 0.2618, 0.4461, 0.527], ["La", 0.5888, 0.6897, 0.9071], ["La", 0.3896, 0.3616, 0.9079], ["Lu", 0.7456, 0.7739, 0.8179], ["O", 0.147, 0.5651, 0.7977], ["O", 0.4448, 0.6805, 0.6903], ["La", 0.0008, 0.9332, 0.6796], ["O", 0.7835, 0.7413, 0.8805], ["N", 0.6263, 0.2369, 0.7958], ["O", 0.1498, 0.1417, 0.5299], ["O", 0.5272, 0.9839, 0.6842], ["La", 0.0784, 0.3994, 0.9408], ["La", 0.2999, 0.2525, 0.5664], ["La", 0.2517, 0.4776, 0.7382], ["O", 0.2678, 0.3204, 0.7956], ["La", 0.4948, 0.4865, 0.5384], ["O", 0.5738, 0.9057, 0.892], ["La", 0.7219, 0.0367, 0.6522], ["La", 0.8551, 0.8303, 0.5594], ["N", 0.8734, 0.3757, 0.9751], ["La", 0.0635, 0.5184, 0.5528], ["O", 0.2083, 0.7337, 0.8679], ["O", 0.4129, 0.1279, 0.8713], ["O", 0.9523, 0.3552, 0.5253], ["O", 0.4952, 0.4145, 0.8481], ["N", 0.0696, 0.3832, 0.7135]]}, "definitions": "The barrier for holes is the channel's valence edge less the insulator's, and that for electrons is the insulator's conduction edge less the channel's. By our own rule, the glass's valence edge passes over one filled level for every 20 anions, which in oxides usually puts it 0.2 to 0.7 eV under the highest, and with nitrogen can put it further. Its conduction edge passes over up to as many empty levels that are spread over fewer than ten atoms.", "run_times": ["r²SCAN and HSE06 on the channel's crystal in our DFT code (8 atoms): 15 s on 16 vCPUs (AMD EPYC).", "melt, quench and vibrations of the glass with PET-MAD, 6 runs (92 atoms): 1,698 to 2,398 s each on 4 vCPUs (AMD EPYC).", "r²SCAN relaxation of the glass in our DFT code, 6 runs (92 atoms): 297 to 1,045 s each on 16 vCPUs (AMD EPYC).", "levels of the glass in our DFT code, once with HSE06 and twice with dielectric-dependent PBE0, 6 runs (92 atoms): 598 to 1,269 s each on 16 vCPUs (AMD EPYC, Intel Xeon).", "melt and quench of the insulator on the channel with PET-MAD, 10 runs (209 atoms): 446 to 1,494 s each on 16 vCPUs (AMD EPYC, Intel Xeon).", "r²SCAN relaxation of the stack in our DFT code, 10 runs (209 atoms): 234 to 808 s each on 16 vCPUs (AMD EPYC, Intel Xeon)."]}